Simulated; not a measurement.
{"material": "amorphous SiO₂/largely crystalline HfO₂ with an oxide layer of 50% Cs and 50% Te", "family": "dipole layers between amorphous silica and largely crystalline hafnia", "design": {"dopant": "Te", "codopant": "Cs", "share": 50}, "added_cations_1e14_per_cm2": {"Cs": 3.63, "Te": 3.63}, "method": "Learned potentials made this structure. NEP89 quenched the two films, and PET-MAD relaxed them, and then, with every mass set to 25 u, melted the middle of the stack at 5000 K, held it at 3200 K for 4.5 ps, cooled it to 1400 K in 9 ps and then to 100 K, and relaxed it. r²SCAN at 500 eV (PAW, Γ point, dipole correction) then relaxed it for up to 12 steps, towards 0.12 eV/Å. Atoms tagged 0 stayed where the potentials put them, and those tagged 2 moved as one body. The undoped stacks' and crystalline oxides' values were calculated beforehand in the DFT code, with the same PAW files. A threshold shift is the vacuum step of a blank, which is the same stack with a layer of HfO₂, less this stack's.", "check_against_measurements": "This method missed its check: for six elements, differences between mean shifts were 0.32 V off, where 0.25 was allowed and predicting no change gives 0.44. That supports a large change's direction, and not its size. The other quantities are unchecked. No measured shift was compared for Cs. No measured shift was compared for Te.", "limits": "There is no silicon channel, gate metal or fixed charge, and the layer was put at the interface by hand. The potentials have no explicit long-range electrostatics. PET-MAD's energies favour large dipoles more than r²SCAN's do, so it probably exaggerates differences between layers. The slab's free faces can set its gap. The melt's height is fixed by an assumed volume for each oxide, which the added thickness mostly repeats.", "note": "This is one small glass. Its step scatters from glass to glass by 0.6 to 1.2 V, depending on the layer, so only the mean of many is a prediction. A state's shares are as the DFT code divides it among the atoms, and another division would give other shares.", "zero_of_the_shifts": "The blank only adds HfO₂ to HfO₂, which should shift nothing, yet its vacuum step lies 0.26 ± 0.05 V from that of the stack with no layer, for an unknown cause. So the zero of these shifts is unsure by about that much, and those from the blank were mostly more negative than the measured ones.", "threshold_shift_of_all_cells_V": {"mean": -1.445, "standard_error": 0.093, "cells": 127, "mean_from_the_stack_with_no_layer": -1.183}, "r2SCAN": {"vacuum_step_hafnia_less_silica_eV": 0.137, "slab_gap_eV": 3.509, "highest_filled_state_shares": {"Si": 0.0, "O": 0.95, "Hf": 0.05, "Te": 0.0, "Cs": 0.0}, "lowest_empty_state_shares": {"Si": 0.01, "O": 0.46, "Hf": 0.03, "Te": 0.46, "Cs": 0.03}, "threshold_shift_V": -1.763, "largest_force_left_eV_per_angstrom": 0.09, "dopants": {"Cs": {"effective_coordination_number": 5.81, "oxygen_bond_angstrom": 3.198, "share_of_its_oxygens_on_Si": 0.74, "share_of_its_oxygens_on_Hf": 0.16}, "Te": {"effective_coordination_number": 3.05, "oxygen_bond_angstrom": 1.902, "share_of_its_oxygens_on_Si": 0.09, "share_of_its_oxygens_on_Hf": 0.64}}, "Si_O_Si_bridges": 46, "oxygens_on_one_Si": 4, "O_O_bonds": 0}, "structure_from_the_learned_potentials": {"cell_angstrom": [10.5, 10.5, 30.0], "elements": "Si Si O O Si O O Si O Si Si Si O O O O Si Si O O O O Si O O O O O Si O Si O O O O O Si O Si O Si O O O O O O O O O Si O Si Si Si Si O Si O O O O O Si Si O O O O O O Si O O O O O O Hf O O O O O Hf O O Hf O Hf O O Hf O O O Hf Hf O Hf Hf O O Hf O O O O Hf Hf O Hf Hf Hf O O O O Hf O O O O O O O Hf O Hf Hf O O Hf O O O O Hf Hf Hf O Hf O O Te O O Cs O O O O Cs O O O Te Te Te O Cs Cs", "tags": "100111101110010111010010101001011010100111000111111010001110000100111010112212212112222221111121121222211212222121211112221111112122212121211122111111111111111111", "positions_angstrom": [[7.067, 4.557, 12.934], [10.06, 7.42, 6.148], [2.42, 7.739, 7.287], [3.656, 8.104, 9.603], [0.024, 10.386, 13.389], [0.66, 3.463, 9.319], [6.209, 5.791, 9.78], [6.4, 3.985, 6.695], [5.493, 10.319, 10.495], [2.281, 1.322, 11.88], [8.155, 2.451, 11.275], [7.18, 6.887, 5.842], [9.618, 8.591, 7.2], [3.859, 1.168, 12.138], [2.889, 2.609, 8.211], [0.606, 9.218, 9.465], [0.505, 3.448, 10.917], [7.486, 4.853, 9.363], [6.654, 5.325, 5.752], [0.162, 4.948, 11.458], [2.307, 5.9, 5.491], [6.117, 7.909, 5.111], [5.004, 5.298, 10.758], [0.992, 3.598, 6.685], [4.13, 4.266, 9.87], [8.722, 7.001, 5.282], [9.771, 7.452, 11.166], [6.251, 1.048, 8.259], [8.091, 9.01, 7.565], [5.67, 4.594, 12.043], [3.432, 8.661, 8.137], [1.927, 0.657, 10.453], [1.467, 0.722, 13.159], [0.709, 1.144, 8.132], [7.519, 3.542, 10.281], [4.889, 4.062, 7.264], [9.372, 5.908, 11.151], [2.571, 5.163, 7.965], [4.986, 8.916, 5.736], [1.767, 7.92, 11.451], [1.483, 0.028, 9.029], [10.282, 9.809, 11.873], [0.806, 8.001, 5.244], [0.138, 6.085, 6.909], [6.625, 2.439, 6.114], [5.961, 10.435, 13.233], [7.706, 1.051, 10.657], [8.203, 5.588, 12.245], [9.776, 2.479, 11.322], [8.848, 5.657, 9.642], [3.367, 7.891, 11.156], [2.778, 10.134, 8.13], [0.361, 8.623, 10.967], [1.266, 2.675, 8.02], [3.678, 4.028, 8.331], [6.469, 0.862, 6.634], [4.027, 6.422, 11.438], [4.94, 10.387, 12.062], [7.652, 3.003, 12.732], [7.447, 4.266, 7.894], [7.717, 10.283, 6.578], [4.834, 8.659, 7.343], [3.55, 8.438, 5.05], [6.769, 0.239, 9.605], [1.484, 5.181, 6.739], [7.299, 7.582, 7.328], [1.814, 2.909, 11.745], [7.712, 9.507, 9.067], [0.306, 9.023, 14.294], [5.354, 0.035, 5.709], [4.014, 9.002, 12.106], [2.321, 7.546, 5.672], [1.343, 4.601, 17.321], [3.316, 7.635, 18.059], [3.692, 4.328, 24.899], [6.137, 7.822, 24.947], [7.858, 0.811, 21.312], [6.457, 6.07, 23.135], [7.574, 0.822, 23.415], [2.697, 9.841, 19.254], [3.736, 6.067, 22.938], [7.882, 7.895, 21.276], [5.404, 9.699, 19.231], [8.991, 9.57, 22.938], [7.574, 4.321, 23.421], [8.945, 7.822, 24.896], [3.691, 0.823, 24.89], [2.325, 7.819, 23.416], [6.132, 0.818, 24.94], [1.252, 4.19, 19.504], [5.089, 7.695, 20.773], [7.826, 2.495, 19.332], [9.313, 9.524, 20.792], [5.351, 2.453, 19.269], [8.938, 0.824, 24.891], [7.896, 9.636, 19.324], [1.508, 8.071, 19.347], [10.239, 6.07, 24.524], [10.348, 7.661, 20.634], [2.325, 4.321, 23.421], [4.99, 9.568, 24.518], [6.456, 2.572, 23.132], [1.211, 9.571, 23.137], [6.55, 4.172, 19.582], [2.589, 4.251, 21.265], [6.136, 4.317, 24.95], [4.157, 7.747, 15.444], [8.984, 2.575, 22.938], [4.988, 6.069, 24.526], [2.322, 0.822, 23.419], [3.735, 2.578, 22.94], [9.126, 6.008, 20.754], [7.577, 7.82, 23.42], [3.974, 2.593, 20.822], [1.206, 6.07, 23.129], [10.369, 0.832, 21.197], [7.483, 6.105, 19.516], [9.983, 5.39, 18.877], [9.235, 2.566, 20.812], [8.943, 4.328, 24.896], [3.738, 9.568, 22.934], [1.205, 2.571, 23.129], [2.617, 7.954, 21.224], [4.815, 5.485, 18.957], [2.607, 0.834, 21.32], [0.509, 7.567, 17.648], [1.299, 0.893, 19.755], [6.745, 4.895, 14.423], [10.238, 9.57, 24.526], [3.77, 6.021, 20.782], [0.887, 7.818, 24.946], [0.881, 0.822, 24.948], [4.987, 2.571, 24.525], [5.105, 4.348, 21.05], [0.886, 4.318, 24.946], [7.844, 4.248, 21.253], [3.694, 7.821, 24.889], [4.007, 9.582, 20.804], [10.236, 2.571, 24.523], [6.658, 7.99, 19.551], [2.11, 6.062, 19.602], [6.563, 0.843, 19.774], [6.461, 9.569, 23.127], [8.984, 6.072, 22.938], [2.027, 8.152, 14.592], [0.207, 9.739, 19.279], [0.068, 2.456, 19.214], [6.822, 1.748, 15.305], [6.646, 4.507, 17.452], [5.128, 0.814, 21.193], [9.384, 0.719, 14.048], [2.236, 9.377, 16.105], [3.515, 4.671, 14.065], [1.299, 6.544, 15.215], [10.372, 4.32, 21.04], [6.129, 7.472, 17.512], [5.303, 5.779, 17.138], [3.996, 8.939, 16.926], [10.49, 5.896, 17.048], [2.578, 2.557, 19.332], [7.518, 8.195, 14.186], [10.436, 3.152, 14.742]]}, "structure_after_r2SCAN": {"cell_angstrom": [10.5, 10.5, 30.0], "elements": "Si Si O O Si O O Si O Si Si Si O O O O Si Si O O O O Si O O O O O Si O Si O O O O O Si O Si O Si O O O O O O O O O Si O Si Si Si Si O Si O O O O O Si Si O O O O O O Si O O O O O O Hf O O O O O Hf O O Hf O Hf O O Hf O O O Hf Hf O Hf Hf O O Hf O O O O Hf Hf O Hf Hf Hf O O O O Hf O O O O O O O Hf O Hf Hf O O Hf O O O O Hf Hf Hf O Hf O O Te O O Cs O O O O Cs O O O Te Te Te O Cs Cs", "tags": "100111101110010111010010101001011010100111000111111010001110000100111010112212212112222221111121121222211212222121211112221111112122212121211122111111111111111111", "positions_angstrom": [[7.161, 4.497, 12.912], [10.06, 7.42, 6.148], [2.42, 7.739, 7.287], [3.677, 8.064, 9.579], [0.387, 10.375, 13.613], [0.665, 3.484, 9.3], [6.26, 5.756, 9.81], [6.4, 3.985, 6.695], [5.555, 10.342, 10.462], [2.399, 1.425, 11.852], [8.268, 2.431, 11.24], [7.18, 6.887, 5.842], [9.618, 8.591, 7.2], [3.981, 1.248, 12.059], [2.889, 2.609, 8.211], [0.641, 9.267, 9.593], [0.577, 3.479, 10.905], [7.546, 4.863, 9.36], [6.654, 5.325, 5.752], [0.197, 4.971, 11.42], [2.307, 5.9, 5.491], [6.117, 7.909, 5.111], [5.058, 5.263, 10.792], [0.992, 3.598, 6.685], [4.16, 4.274, 9.864], [8.722, 7.001, 5.282], [9.816, 7.477, 11.201], [6.251, 1.048, 8.259], [8.091, 9.01, 7.565], [5.74, 4.537, 12.066], [3.432, 8.661, 8.137], [1.982, 0.733, 10.451], [1.648, 0.882, 13.179], [0.709, 1.144, 8.132], [7.669, 3.542, 10.254], [4.889, 4.062, 7.264], [9.415, 5.934, 11.121], [2.571, 5.163, 7.965], [4.986, 8.916, 5.736], [1.863, 7.823, 11.468], [1.504, 0.054, 9.067], [10.531, 9.691, 12.156], [0.806, 8.001, 5.244], [0.138, 6.085, 6.909], [6.625, 2.439, 6.114], [6.043, 10.467, 13.179], [7.815, 1.045, 10.597], [8.248, 5.559, 12.201], [9.889, 2.459, 11.333], [8.885, 5.718, 9.603], [3.452, 7.87, 11.149], [2.778, 10.134, 8.13], [0.478, 8.597, 11.086], [1.266, 2.675, 8.02], [3.678, 4.028, 8.331], [6.469, 0.862, 6.634], [4.154, 6.437, 11.463], [5.008, 10.431, 12.02], [7.736, 2.943, 12.693], [7.447, 4.266, 7.894], [7.717, 10.283, 6.578], [4.834, 8.659, 7.343], [3.55, 8.438, 5.05], [6.822, 0.251, 9.587], [1.484, 5.181, 6.739], [7.299, 7.582, 7.328], [1.928, 3.001, 11.683], [7.737, 9.5, 9.06], [0.972, 9.172, 14.574], [5.354, 0.035, 5.709], [4.058, 9.069, 12.017], [2.321, 7.546, 5.672], [2.455, 4.436, 17.218], [4.394, 7.395, 17.963], [4.902, 4.078, 24.824], [7.348, 7.573, 24.872], [9.062, 0.566, 21.224], [7.667, 5.821, 23.06], [8.784, 0.573, 23.34], [3.89, 9.599, 19.136], [4.947, 5.818, 22.864], [9.059, 7.645, 21.187], [6.589, 9.47, 19.141], [10.201, 9.32, 22.863], [8.785, 4.072, 23.346], [10.155, 7.573, 24.821], [4.901, 0.574, 24.815], [3.536, 7.57, 23.342], [7.343, 0.568, 24.865], [2.44, 3.941, 19.463], [6.275, 7.452, 20.661], [9.008, 2.274, 19.25], [10.487, 9.283, 20.731], [6.528, 2.21, 19.164], [10.149, 0.575, 24.816], [9.088, 9.387, 19.244], [2.66, 7.807, 19.321], [11.449, 5.82, 24.449], [11.528, 7.405, 20.604], [3.536, 4.072, 23.346], [6.201, 9.319, 24.444], [7.666, 2.323, 23.058], [2.421, 9.321, 23.062], [7.729, 3.942, 19.478], [3.796, 3.991, 21.183], [7.346, 4.068, 24.876], [4.938, 7.831, 15.333], [10.195, 2.326, 22.864], [6.198, 5.819, 24.452], [3.533, 0.573, 23.344], [4.946, 2.329, 22.865], [10.287, 5.765, 20.709], [8.788, 7.57, 23.346], [5.172, 2.346, 20.737], [2.417, 5.82, 23.055], [11.567, 0.597, 21.135], [8.663, 5.864, 19.418], [11.114, 5.081, 18.856], [10.422, 2.333, 20.746], [10.153, 4.078, 24.822], [4.949, 9.318, 22.859], [2.416, 2.321, 23.054], [3.817, 7.723, 21.139], [5.976, 5.267, 18.882], [3.813, 0.573, 21.226], [1.545, 7.302, 17.693], [2.471, 0.651, 19.692], [6.968, 4.777, 14.435], [11.448, 9.32, 24.451], [4.966, 5.774, 20.711], [2.098, 7.569, 24.872], [2.092, 0.573, 24.873], [6.198, 2.321, 24.451], [6.312, 4.096, 20.959], [2.096, 4.069, 24.872], [9.033, 4.013, 21.165], [4.905, 7.572, 24.814], [5.208, 9.346, 20.722], [11.447, 2.322, 24.449], [7.839, 7.749, 19.438], [3.279, 5.807, 19.559], [7.762, 0.604, 19.691], [7.672, 9.32, 23.052], [10.195, 5.823, 22.863], [2.73, 8.293, 14.676], [1.399, 9.484, 19.253], [1.251, 2.217, 19.166], [7.032, 1.548, 15.4], [7.734, 4.306, 17.301], [6.336, 0.576, 21.108], [9.664, 0.608, 14.257], [3.041, 9.319, 16.316], [3.86, 4.386, 14.499], [2.073, 6.62, 15.133], [11.582, 4.074, 21.002], [7.293, 7.234, 17.398], [6.392, 5.599, 17.058], [4.86, 8.853, 16.929], [11.529, 5.656, 17.067], [3.766, 2.316, 19.244], [7.822, 8.316, 13.998], [10.236, 3.307, 14.613]]}, "run_times": ["melt and quench of 2 cells with the learned potential PET-MAD, 64 runs (162 atoms): 2,031 to 5,428 s each on 4 vCPUs (AMD EPYC, Intel Xeon).", "r²SCAN relaxation, 127 runs (162 atoms): 138 to 1,164 s each on 16 vCPUs (AMD EPYC, Intel Xeon).", "HSE06 single point, 4 runs (162 atoms): 661 to 1,314 s each on 16 vCPUs (AMD EPYC, Intel Xeon)."]}